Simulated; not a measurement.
{"property": "adsorption energy", "adsorbate": "Hhfac", "adsorbate_name": "hexafluoroacetylacetone (enol)", "adsorbate_formula": "C5H2F6O2", "surface": "a free monolayer of MoS₂", "series": ["Adsorption of the β-diketones on a free monolayer of MoS₂, changing the end groups", "Adsorption of Hhfac on layered materials, changing the material"], "definition": "The energy of the slab with one adsorbate, less those of the relaxed clean slab and the free adsorbate, so that a negative one means binding. It has no zero-point, thermal or spin–orbit term.", "method": "Plane-wave PAW DFT, with a dipole correction and Gaussian smearing of 0.01 eV, extrapolated to none. r²SCAN+rVV10 relaxed the slabs at a cutoff of 570 eV with a shifted 2×2 mesh. rev-vdW-DF2, RPBE-D3, HSE06-D3 and ωB97M-V are self-consistent single points on those structures, at 510 eV (570 for ωB97M-V). D3 is the dftd3 library's, with zero damping for RPBE and Becke–Johnson damping for HSE06. The free adsorbate is in a box, at Γ, relaxed from a conformer that the learned potential OrbMol chose. The DFT code's cutoffs are the middle of a smooth edge, and its single points have its search for lower electronic states. The slab's runs have no spin, and that with the adsorbate was tested for a magnetic state.", "slab": "The sheet has the bulk crystal's lattice, and one atom is held so that it can't drift. Its cell has 32 S and 16 Mo, and one adsorbate on one side, which is 0.72 per nm².", "search": "The learned potential PET-MAD with D3 and another learned potential proposed poses from 240 starts and 48 further moves. DFT took a few steps in 10 trials, and went on to relax 4. The search was for the whole molecule, and didn't look for its reactions, whose products may lie much lower. Starts were put in contact, so a barrier may lie between the gas and a structure here.", "known_errors": "Against 9 measured energies of hydrocarbons, N₂ and CO on graphite or graphene, r²SCAN+rVV10 passed our check. It missed them by 0.01 eV on average (3% of their mean), and changes between like cases by 0.02 eV (7%). The other methods' errors in the energies were 6% in rev-vdW-DF2 and 6% in RPBE-D3. None of those adsorbates had F, so this case counts as unchecked. In 76 adsorptions of molecules on silicon and, less often, its oxide and nitride, mostly weak ones, the mean differences from our values corrected to CCSD(T) were 8% (0.05 eV) for r²SCAN+rVV10, 10% for rev-vdW-DF2, 12% for ωB97M-V, 15% for RPBE-D3 and 17% for HSE06-D3. In 70 random cases, two searches that were at least as thorough as this one differed by over 0.05 eV in five (by up to 1.2 eV, or about 50%), and in a sixth only one of them found a minimum with the molecule whole. So a lower structure is missed in a few per cent or more. In 25 cases, 1.3 to 2 times the area moved the energy by 0.02 eV on average (1%), and 0.19 at most. In 27 cases on nine crystalline faces, a slab half as thick again moved it by 0.01 eV on average (1%) and 0.08 at most, but on rutile TiO₂(110) the thickness moved it by up to 0.3 eV (12%).", "adsorption_energy_eV": {"r²SCAN+rVV10": -0.58, "rev-vdW-DF2": -0.5, "RPBE-D3": -0.45, "HSE06-D3": -0.63, "ωB97M-V": -0.66}, "agreement": "The 5 functionals agree on the sign. They span 0.21 eV, or 36% of r²SCAN+rVV10's value.", "log10_of_the_desorption_rate_per_s": {"about": "Only an estimate, which takes the binding energy for the barrier. Its prefactor of 1e16 per second is assumed, and could be off by two or three powers of ten. Each 0.1 eV of error in the energy is about another, and r²SCAN+rVV10 mostly binds too strongly, so the true rate is probably higher, and may lie outside the range. A reaction may come first.", "150 °C": {"r²SCAN+rVV10": 9, "range_over_the_functionals": [8, 11]}, "300 °C": {"r²SCAN+rVV10": 11, "range_over_the_functionals": [10, 12]}}, "in_r²SCAN+rVV10": {"geometry": {"about": "A bond here is a distance within 0.4 Å of the sum of two covalent radii, or 0.3 Å with H.", "binding": "No atom of it is within bonding distance of the surface, and it has no ordinary hydrogen bond.", "pair_that_comes_nearest_to_a_bond_ang": {"adsorbate C to surface S": 3.35}, "height_of_its_lowest_F_over_the_outermost_S_ang": 2.79, "largest_move_in_the_slab_but_for_H_ang": {"S": 0.01}, "shortest_distance_to_its_periodic_images_ang": 6.09}, "parts_of_the_energy_eV": {"straining_the_slab": 0.0, "straining_the_adsorbate": 0.02, "between_its_periodic_images_without_the_slab": 0.0, "joining_the_two_in_those_shapes": -0.6}, "rVV10's_term_within_the_whole_eV": -0.45, "bader_charges_e": {"net_on_the_adsorbate's_atoms": -0.05}, "dipole_of_the_free_adsorbate_debye": 0.79, "shift_of_the_vacuum_level_on_adsorption_eV": 0.03, "structure": {"about": "In Å, from the slab's nearest atom, with z along the outward normal.", "cell_ang": [[12.693, 0.0, 0.0], [-6.346, 10.992, 0.0], [0.0, 0.0, 24.0]], "adsorbate": ["O 4.56 -4.16 3.14", "C 3.62 -4.96 3.27", "C 2.25 -4.58 3.35", "C 1.97 -3.25 3.34", "O 2.86 -2.30 3.23", "C 0.56 -2.72 3.55", "F -0.35 -3.65 3.26", "F 0.32 -1.64 2.79", "F 0.40 -2.36 4.83", "C 3.97 -6.45 3.44", "F 3.05 -7.24 2.87", "F 5.16 -6.74 2.92", "F 4.00 -6.74 4.75", "H 1.47 -5.32 3.44", "H 3.75 -2.79 3.15"], "nearest_atoms_of_the_slab": ["S 0.00 0.00 0.00", "S 1.59 -2.75 0.00", "S 4.76 -2.75 0.00", "S 4.76 -8.25 0.00", "S 3.18 -5.50 0.00", "S 1.59 -8.25 0.00", "S 6.35 -5.50 0.00", "S -1.58 -2.75 0.01", "S 0.00 -5.50 0.01", "S 3.17 0.00 0.01"]}}, "orbital_levels_from_the_vacuum_eV": {"about": "A thin slab's edges differ from a thick crystal's, and may be those of either face. An empty level within 1.2 eV of the vacuum is left out.", "r²SCAN+rVV10": {"clean_slab_over_the_whole_zone": {"highest_filled": -6.16, "lowest_empty": -4.4}, "free_adsorbate": {"highest_filled": -7.6, "lowest_empty": -3.84}, "clean_slab_on_the_mesh": {"highest_filled": -6.19, "lowest_empty": -4.34}, "with_the_adsorbate_on_the_mesh": {"highest_filled": -6.21, "lowest_empty": -4.37, "shares_of_those_on_the_adsorbate": [0.01, 0.0]}}, "HSE06": {"clean_slab_over_the_whole_zone": {"highest_filled": -6.38, "lowest_empty": -4.23}, "free_adsorbate": {"highest_filled": -8.16, "lowest_empty": -3.49}, "clean_slab_on_the_mesh": {"highest_filled": -6.44, "lowest_empty": -4.16}, "with_the_adsorbate_on_the_mesh": {"highest_filled": -6.47, "lowest_empty": -4.2, "shares_of_those_on_the_adsorbate": [0.0, 0.0]}}}, "runs_below": "They are those on the slab with its adsorbate, and any that ran out of memory. The references' had like inputs, and are left out with their warnings. The first steps were stopped after six on purpose, which the DFT code can call a failure.", "run_times": ["relaxations with a learned potential, and not DFT (63 atoms): 14 s on one shared H100.", "search for poses with the learned potential PET-MAD-S 1.6.0 and D3 (63 atoms): 759 s on 16 vCPUs (AMD EPYC).", "r²SCAN+rVV10 first steps from several poses in the DFT code, 3 runs (63 atoms): 293 to 643 s each on 8 vCPUs (AMD EPYC).", "r²SCAN+rVV10 relaxation, 4 runs (63 atoms): 62 to 421 s each on 8 vCPUs (AMD EPYC).", "r²SCAN+rVV10 single point, 2 runs (63 atoms): 829 to 919 s each on 8 vCPUs (AMD EPYC).", "rev-vdW-DF2 and RPBE single points (63 atoms): 71 s on 8 vCPUs (AMD EPYC).", "HSE06 single point (63 atoms): 18 s on one H200.", "ωB97M-V single point (63 atoms): 40 s on one H200."]}